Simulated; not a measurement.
{"formula": "CoNi3Ga4", "space_group": "I4/mmm", "property": "magnetic ground state among collinear orders", "method": {"name": "r²SCAN", "program": "dft", "known_error": "On metals of V to Ni other than oxides and halides in our tests, it told rightly whether a magnet has a net moment or is an antiferromagnet in 82 of 96, made strong magnets' net moments 14% too large on average, and gave moments to 13 of 22 that have no magnetic order. Its competing phases and elements may have used any of our builds. Put on one zero, their energies agreed within 0.13 meV per atom in nine of ten, but about one magnetic run in fifty ended in another state."}, "notes": ["The moments are spins alone, and a site's is that within a sphere whose radius is about 0.4 of its atom's shortest bond.", "A label such as Ni1 counts that element's sites, in the structure's order.", "r²SCAN puts the magnetic metals Cr, Fe and Co too low in energy beside many of their compounds, so one that has been made can seem unstable, most of all where that element is among its competing phases.", "Plain r²SCAN's moments in the antiferromagnetic metals that we tested were about right where the measured ones are large, but 1 to 2 μB too high where those are about 2 μB or less. Plain r²SCAN also gives moments, small or large, to many metals that have no magnetic order."], "caution": "Some of these results are doubtful; see the notes after them.", "structure": {"cell": {"a": 4.062, "c": 11.583}, "sites": [["Co", "2a", 0, 0, 0], ["Ni", "2b", 0, 0, 0.5], ["Ni", "4e", 0, 0, 0.2475], ["Ga", "8g", 0, 0.5, 0.1251]], "relaxed_in": "r²SCAN", "starting_structure": "a calculated one from the Alexandria database"}, "values": {"magnetic_order": "antiferromagnetic", "kind_of_order_is_decided_in_this_method": true, "net_moment_μB_per_formula_unit": 0.0, "site_moments_μB": {"Co": [1.28, -1.28], "Ni1": [0.25, -0.25], "Ni2": [0.06, -0.06]}, "list_of_orders": [{"order": "the ground state's order (spins opposed in none of the Co–Co pairs at 4.09 Å and all at 6.40 Å)", "energy_meV_per_magnetic_atom": -4.8}, {"order": "parallel spins", "energy_meV_per_magnetic_atom": 0}, {"order": "spins opposed in none of the Co–Co pairs at 4.09 Å and half at 6.40 Å", "energy_meV_per_magnetic_atom": 1.7}, {"order": "spins opposed in all of the Co–Co pairs at 4.09 Å and half at 6.40 Å", "energy_meV_per_magnetic_atom": 14.0}]}, "ground_state": {"method": "r²SCAN", "program": "dft", "energy_above_hull_meV_per_atom": 46}, "notes_on_the_results": {"notes": ["By their coarse meshes of k-points, the list's energies can be several meV off.", "Spins are parallel out to 5.74 Å, and opposed in all of the Co–Co pairs at 6.46 Å and in none at 8.12 Å. The spins form alternating (001) layers, 5.8 Å apart.", "This is the lowest state found from seven collinear starts. The list's distances and energies, per Co, are from rougher runs with fewer k-points, on the structure relaxed from parallel spins. With the two compared states relaxed and with the full k-points, this state lies 8.2 meV per Co below parallel spins. The list leaves out further states, from +32 up."]}}